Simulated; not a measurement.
{"formula": "Cu2NiAlS4", "space_group": "C2", "property": "orbital make-up of the electronic states", "method": {"name": "r²SCAN, with Löwdin's projections of the states", "program": "our DFT code", "known_error": "In our tests on 61 crystals, our DFT code and VASP agreed within 0.05 eV on a centre and 1 point on a share nine times in ten, but another choice of orbitals often changes a share by 10 to 60% of itself, and typically moves a centre by 0.1 eV, or by 0.3 for an early metal's d and 0.7 for a metal's p."}, "notes": ["Our DFT code projects the states on free atoms' orbitals, made orthogonal by Löwdin's method, and our own script averages over energy, so counts and shares are approximate.", "A shell's centre is the mean energy of the middle 80% of its filled states, over all its element's atoms, and its marks are the means around their 10% and 90% points. Its count includes its share of the bonds, so a formally empty shell has one too.", "Energies are from the Fermi level, and states are counted down to −12 eV, or −17 for Al 3p and S 3p. A shell may have gaps between its marks, so its centre is a mean and needn't be a level. Weight in a distant band can pull a mark far out, and the centre too.", "Densities of states are of both spins, and are converged to about 5%, except beside narrow peaks and in dips. Those at the Fermi level are averaged over about 0.1 eV, so beside a steep edge they take in its tail.", "The rest of the states lies in shells that aren't named, such as most elements' outer s, or in no orbital, as between the atoms. Most metals' empty p shells aren't projected on, so their neighbours' counts and shares take in part of that weight.", "The remaining notes are on the crystal's structure and ground state.", "Without a U, r²SCAN can turn an insulating sulfide or selenide with moments into a metal, as r²SCAN did GaV₄S₈ in our tests, though most such metals had no gap in HSE06 either.", "r²SCAN can give a metal moments that are too large, or that the real one lacks, and can choose the wrong order."], "values": {"filled_shells": {"Cu 3d": {"electrons_per_atom": 9.6, "centre_eV": -2.22, "lower_mark_eV": -4.1, "upper_mark_eV": -0.8}, "Ni 3d": {"electrons_per_atom": 8.5, "centre_eV": -2.64, "lower_mark_eV": -4.7, "upper_mark_eV": -0.9}, "Al 3p": {"electrons_per_atom": 1.6, "centre_eV": null, "lower_mark_eV": null, "upper_mark_eV": -1.8}, "S 3p": {"electrons_per_atom": 4.8, "centre_eV": -3.86, "lower_mark_eV": -5.8, "upper_mark_eV": -0.8}}, "states_at_the_fermi_level_per_eV_per_atom": 0.4, "mean_states_per_eV_per_atom_in_ranges_from_the_fermi_level": {"−1.5 to 0 eV": 0.89, "−0.3 to 0 eV": 0.52, "0 to 0.3 eV": 0.4, "0 to 1.5 eV": 0.25}, "shares_at_the_fermi_level_percent": {"S 3p": 47, "Cu 3d": 28, "Ni 3d": 19, "Al 3p": 1, "the rest": 4}, "states_at_the_fermi_level_per_eV_per_atom_of_its_element": {"Cu 3d": 0.45, "Ni 3d": 0.62, "Al 3p": 0.038, "S 3p": 0.37}}, "structure": {"cell": {"a": 11.707, "b": 5.223, "c": 10.432, "beta": 116.58}, "sites": [["Cu", "4c", 0.2484, 0, 0.1255], ["Cu", "4c", 0.2481, 0.4986, 0.3757], ["Ni", "4c", 0.0114, 0.9983, 0.7551], ["Al", "2a", 0, 0.5113, 0], ["Al", "2b", 0, 0.4869, 0.5], ["S", "4c", 0.1216, 0.2375, 0.4311], ["S", "4c", 0.1218, 0.7593, 0.1918], ["S", "4c", 0.1245, 0.257, 0.9394], ["S", "4c", 0.1253, 0.7439, 0.6835]], "relaxed_in": "r²SCAN", "starting_structure": "a calculated one from the Alexandria database"}, "ground_state": {"method": "r²SCAN", "program": "our DFT code", "energy_above_hull_meV_per_atom": 32, "magnetic_order": "antiferromagnetic"}, "notes_on_the_results": {"notes": ["Part of Al 3p lies far down, among the s bands, which pull its lower mark down to −13.7 eV, and can pull its centre too, which comes out at −7.38 eV, so neither is given as a value.", "Within 1.5 eV of the Fermi level the density of states, per eV and atom and averaged over about 0.1 eV, is highest (1.17) at −1.35 eV. It stays above half of that from −2.78 to −0.18 eV, which reaches beyond those 1.5 eV. Within 1.5 eV of the Fermi level it is lowest (0.000) at the upper end of that range.", "The remaining notes are on the crystal's structure and ground state.", "The crystal's relaxation began in space group I-42m with 8 atoms in the primitive cell, and didn't keep that symmetry."]}, "run_times": {"this_property": ["Our DFT code, r²SCAN single point with density of states (32 atoms, 147 k-points, 1,014-point k-mesh for the density of states, spin-polarised): 10 min on 16 vCPUs (AMD EPYC)."]}}